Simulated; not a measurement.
{"formula": "BiNpBr6", "space_group": "C2/m", "property": "effective masses", "method": {"name": "r²SCAN+rVV10 without spin–orbit coupling or phonons, as the bare bands' conductivity masses, averaged over each edge's carriers at 300 K", "program": "The DFT code and BoltzTraP2 26.3.1", "known_error": "We have no test on magnets or on f bands, whose masses depend strongly on the functional."}, "notes": ["A carrier's mass is the harmonic mean over directions.", "The distance to the next band is the least at one k-point, among the states within 0.1 eV of the edge.", "A density-of-states mass is that of one band with both spins which would hold as many carriers.", "The moments are held in their order, which a real crystal may have lost at 300 K. Another order, even of nearly the same energy, can halve or double a heavy mass.", "In reality an actinide's 5f bands are much changed by spin–orbit coupling and by correlation, which are left out, so the figures for any edge that is made of them are only a rough guide.", "Coordinates of k are in the reciprocal axes of the conventional cell.", "The remaining notes are on the crystal's structure and ground state.", "A partly filled 5f shell has several states in r²SCAN, and a calculation can end in one that is up to 0.1 eV per atom above the lowest, with another gap and another ranking of the magnetic orders.", "The ground state's moments on neptunium are the spins alone, without the orbital moments that spin–orbit coupling brings. The real moments on neptunium, and their order, may be quite different, or they may vanish.", "r²SCAN puts the filled 5f levels of neptunium too high and the empty ones too low, so the real gap may be much wider than r²SCAN's, as it was by 1.5 to 2 eV in our tests of three dioxides.", "The ground state's two gaps alone don't show whether spin–orbit coupling has inverted the bands.", "With spin–orbit coupling a gap in r²SCAN+rVV10 is usually too narrow, unless the bands are inverted, so it needn't be nearer the real one than the gap without.", "r²SCAN+rVV10 can choose the wrong magnetic order, or give one to a crystal that really has none."], "caution": "Some of these results are doubtful; see the notes after them.", "values": {"electron_mass_mₑ": 0.83, "electron_masses_by_direction_mₑ": {"at 2° from [10−1]": 0.3, "along b": 6.4, "at 2° from [101]": 6.5}, "electron_mass_within_layers_mₑ": 0.58, "electron_density_of_states_mass_mₑ": 1.9, "effective_density_of_conduction_states_at_300_K_per_cm3": 6.4e+19, "conduction_bottom_at": "near k = (0.27, 1, −0.16)", "distance_to_the_next_conduction_band_of_its_spin_eV": 0.14, "distance_to_the_conduction_bottom_of_the_other_spin_eV": 0.21, "hole_mass_mₑ": 1.7, "hole_masses_by_direction_mₑ": {"along [10−1]": 0.61, "along [101]": 16, "along b": 48}, "hole_mass_within_layers_mₑ": 1.2, "hole_density_of_states_mass_mₑ": 4.7, "effective_density_of_valence_states_at_300_K_per_cm3": 2.6e+20, "valence_top_at": "zone-boundary point k = (0, 1, 0.5)", "distance_to_the_next_valence_band_of_its_spin_eV": 0.01, "distance_to_the_valence_top_of_the_other_spin_eV": 1.66}, "structure": {"cell": {"a": 7.085, "b": 11.753, "c": 7.084, "beta": 107.7}, "sites": [["Bi", "2a", 0, 0, 0], ["Np", "2d", 0, 0.5, 0.5], ["Br", "4i", 0.2509, 0, 0.7514], ["Br", "8j", 0.2469, 0.1694, 0.249]], "relaxed_in": "r²SCAN+rVV10", "starting_structure": "a calculated one from the Alexandria database"}, "ground_state": {"method": "r²SCAN+rVV10", "program": "dft", "energy_above_hull_meV_per_atom": 77, "magnetic_order": "ferromagnetic", "kind_of_order_is_decided_in_this_method": false}, "notes_on_the_results": {"notes": ["Spin–orbit coupling, which is left out, takes much of r²SCAN+rVV10's gap, so the real masses may be far from these, and even several times lighter.", "The remaining notes are on the crystal's structure and ground state.", "The magnetic order is undecided, since the lowest states are too close to rank with confidence.", "The magnetic order is in doubt, since the runs that ranked the orders may have filled the orbitals differently."]}, "run_times": {"this_property": ["r²SCAN+rVV10 single point with band energies, 7 runs (8 atoms, 160 k-points, spin-polarised): from 24 s (bands at 1 k-point) to 94 s (bands at 320 k-points) on 16 vCPUs, summing to 6.1 min.", "BoltzTraP2, band interpolation and Boltzmann transport (8 atoms, 10 bands, 736 irreducible k-points): 29 s on 4 vCPUs (Intel Xeon).", "Together these used 1.7 vCPU-hours."]}}